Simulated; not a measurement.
{"formula": "BaHgUBr6", "space_group": "P-31c", "property": "Bader charges", "method": {"name": "r²SCAN+rVV10, with Bader's analysis of the density", "program": "our DFT code", "known_error": "In our tests on over 100 crystals, our DFT code's and VASP's mean charges of an element differed by 0.01 e in the median, and by about 0.3 e at most, in perchlorates, where our DFT code's match a calculation with all the electrons."}, "notes": ["A Bader charge is not an oxidation state: in a salt it's usually smaller, and in an alloy it also counts how the atoms share the space.", "Our own script averages the atoms' charges, and gives any maximum of the density on a bond between two like atoms of a non-metal or metalloid to those atoms.", "The values leave out spin–orbit coupling.", "The remaining notes are on the crystal's structure and ground state.", "A partly filled 5f shell has several states in r²SCAN, and a calculation can end in one that is up to 0.1 eV per atom above the lowest, with another gap and another ranking of the magnetic orders.", "The ground state's moments on uranium are the spins alone, without the orbital moments that spin–orbit coupling brings. The real moments on uranium, and their order, may be quite different, or they may vanish.", "r²SCAN puts the filled 5f levels of uranium too high and the empty ones too low, so the real gap may be much wider than r²SCAN's, as it was by 1.5 to 2 eV in our tests of three dioxides.", "The ground state's two gaps alone don't show whether spin–orbit coupling has inverted the bands.", "With spin–orbit coupling a gap in r²SCAN+rVV10 is usually too narrow, unless the bands are inverted, so it needn't be nearer the real one than the gap without.", "r²SCAN+rVV10 can choose the wrong magnetic order, or give one to a crystal that really has none."], "caution": "The crystal's structure or ground state is in some doubt; see the notes after the results.", "structure": {"cell": {"a": 8.046, "c": 13.322}, "sites": [["Ba", "2c", "1/3", "2/3", 0.25], ["Hg", "2b", 0, 0, 0], ["U", "2d", "2/3", "1/3", 0.25], ["Br", "12i", 0.041, 0.4011, 0.6264]], "relaxed_in": "r²SCAN+rVV10", "starting_structure": "a calculated one from the Alexandria database"}, "values": {"mean_charges_e": {"Ba": 1.59, "Hg": 0.03, "U": 2.21, "Br": -0.64}, "mean_basin_volumes_Å3": {"Ba": 29.7, "Hg": 43.3, "U": 20.3, "Br": 42.6}}, "ground_state": {"method": "r²SCAN+rVV10", "program": "our DFT code", "energy_above_hull_meV_per_atom": 132, "magnetic_order": "ferromagnetic", "kind_of_order_is_decided_in_this_method": false}, "notes_on_the_results": {"notes": ["The basins leave out 7% of the cell, where the density is under 0.001 electrons per bohr³.", "The remaining notes are on the crystal's structure and ground state.", "The crystal's relaxation moved far from the starting structure.", "The crystal's strongest bonds, judged by their lengths, formed layers before its relaxation, and now form a three-dimensional network.", "The magnetic order is undecided, since the lowest states are too close to rank with confidence. The spins lie 8.0 Å or more apart and hardly couple, so they would be paramagnetic at all but the lowest temperatures.", "The gap depends on the order: in r²SCAN+rVV10 and on the same k-points, another state, with opposed spins and no net moment, has a gap that is 0.05 eV wider."]}, "run_times": {"this_property": ["Our DFT code, r²SCAN+rVV10 single point with Bader charges (18 atoms, 100 k-points, spin-polarised): 88 s on 16 vCPUs (Intel Xeon)."]}}